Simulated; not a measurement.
{"formula": "YNbNi2Sn2", "space_group": "Pmn2_1", "property": "effective masses", "method": {"name": "r²SCAN without spin–orbit coupling or phonons, as the bare bands' conductivity masses, averaged over each edge's carriers at 300 K", "program": "The DFT code and BoltzTraP2 26.3.1", "known_error": "We have no test on the edges of a gap that may lie between d levels, whose masses depend strongly on the functional."}, "notes": ["A carrier's mass is the harmonic mean over directions.", "The distance to the next band is the least at one k-point, among the states within 0.1 eV of the edge.", "Coordinates of k are in the reciprocal axes of the conventional cell.", "The remaining notes are on the crystal's structure and ground state.", "In an intermetallic compound, boride, carbide or silicide of a transition metal, the gap in r²SCAN can be too wide as well as too narrow."], "values": {"electron_mass_mₑ": 0.74, "electron_masses_by_direction_mₑ": {"along c": 0.46, "along a": 0.79, "along b": 1.6}, "electron_density_of_states_mass_mₑ": 1.6, "effective_density_of_conduction_states_at_300_K_per_cm3": 5.2e+19, "conduction_bottom_at": "near k = (0.48, 0, 0)", "distance_to_the_next_conduction_band_eV": 0.0, "hole_mass_mₑ": 1.2, "hole_masses_by_direction_mₑ": {"along b": 0.93, "along c": 1.2, "along a": 1.7}, "hole_density_of_states_mass_mₑ": 2.1, "effective_density_of_valence_states_at_300_K_per_cm3": 7.7e+19, "valence_top_at": "Γ", "distance_to_the_next_valence_band_eV": 0.0}, "structure": {"cell": {"a": 4.326, "b": 8.741, "c": 6.171}, "sites": [["Y", "2a", 0, 0.1214, 0], ["Nb", "2a", 0, 0.6235, 0.0119], ["Ni", "2a", 0, 0.3892, 0.2685], ["Ni", "2a", 0, 0.8504, 0.2356], ["Sn", "2a", 0, 0.1362, 0.4965], ["Sn", "2a", 0, 0.6192, 0.5179]], "relaxed_in": "r²SCAN", "starting_structure": "a calculated one from the Open Quantum Materials Database"}, "ground_state": {"method": "r²SCAN", "program": "dft", "energy_above_hull_meV_per_atom": 0, "magnetic_order": "none"}, "run_times": {"this_property": ["r²SCAN single point with band energies, 2 runs (12 atoms, 96 k-points): 16 s (bands at 2 k-points) and 37 s (bands at 48 k-points) on 4 vCPUs (AMD EPYC).", "r²SCAN single point with band energies, 5 runs (12 atoms, 96 k-points): from 20 s to 35 s (both of those: bands at 252 k-points) on 16 vCPUs, summing to 2.2 min.", "BoltzTraP2, band interpolation and Boltzmann transport (12 atoms, 6 bands, 746 irreducible k-points): 25 s on 4 vCPUs (AMD EPYC).", "Together these used 41 vCPU-minutes."]}}